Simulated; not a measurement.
{"formula": "Gd3AuO6", "space_group": "P-1", "property": "altermagnetism and spin splitting", "method": {"name": "r²SCAN", "program": "dft", "known_error": "Its classing of a given order agreed with a second analysis for all 137 antiferromagnets in our tests, so it is as sure as the calculated order and structure."}, "notes": ["These values belong to the calculated collinear order, which may well not be the real one, and another order would have others.", "The values leave out spin–orbit coupling.", "The remaining notes are on the crystal's structure and ground state.", "The gap in r²SCAN is typically 20 to 30% too narrow, by our tests.", "r²SCAN can choose the wrong magnetic order, or give one to a crystal that really has none."], "structure": {"cell": {"a": 3.665, "b": 5.588, "c": 7.062, "alpha": 90.45, "beta": 102.84, "gamma": 91.15}, "sites": [["Gd", "1a", 0, 0, 0], ["Gd", "2i", 0.3898, 0.4708, 0.7346], ["Au", "1b", 0, 0, 0.5], ["O", "2i", 0.1277, 0.7955, 0.2918], ["O", "2i", 0.1587, 0.3059, 0.3876], ["O", "2i", 0.4811, 0.7438, 0.9759]], "relaxed_in": "r²SCAN", "starting_structure": "a measured one from the Crystallography Open Database"}, "values": {"is_altermagnet": false, "largest_spin_moment_within_a_sphere_μB": 6.86}, "ground_state": {"method": "r²SCAN", "program": "dft", "energy_above_hull_meV_per_atom": 0, "magnetic_order": "antiferromagnetic"}, "notes_on_the_results": {"notes": ["In the calculated order, spins are opposed in all of the Gd2–Gd2 pairs at 3.60 Å and in all of the Gd1–Gd1 pairs at 3.67 Å. An element's sites are numbered as they come in the structure. The real crystal's pattern can be another.", "It isn't an altermagnet, since a translation takes one spin's atoms to the other's, which makes the two spins' bands the same at every k-point. None of the orders that were searched is one."]}}